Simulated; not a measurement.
{"formula": "ThCl4", "space_group": "I4_1/a", "property": "Seebeck coefficient against doping and temperature", "of": {"carriers": "electrons"}, "method": {"name": "Boltzmann equation at a constant relaxation time, on HSE06's bands with spin–orbit coupling", "program": "The DFT code and BoltzTraP2 26.3.1", "known_error": "In our only tests with gaps over 1 eV in r²SCAN, on three oxides and TiCoSb, whose gaps reach 2.2 eV, it fell short of all 14 measured coefficients, typically by a third. Our tests had bands that were fitted to HSE06's levels at fewer k-points."}, "notes": ["Each mass is that of one parabolic band with as many electrons and the same conductivity or Seebeck coefficient.", "The values without an axis are for grains of all orientations side by side.", "While one sign of carrier conducts, the coefficient depends on how the relaxation time changes with energy, and not on its length. The second set of values has scattering in proportion to the density of states, which in doped crystals missed measurements by more, nearly always falling short, and sometimes had the wrong sign.", "Doping only moves the Fermi level in the static crystal's bands, which is crude at 10²¹ per cm³. Phonon drag and polarons are left out, and whether the crystal can be so doped or so heated isn't calculated.", "The remaining notes are on the crystal's structure and ground state.", "The gap of a halide in r²SCAN+rVV10 is typically 25 to 35% too narrow, by our tests."], "caution": "Some of these results are doubtful; see the notes after them.", "structure": {"origin_choice": 2, "cell": {"a": 6.379, "c": 12.963}, "sites": [["Th", "4a", 0, 0.25, 0.125], ["Cl", "16f", 0.1624, 0.0266, 0.2981]], "relaxed_in": "r²SCAN+rVV10", "starting_structure": "a calculated one from the Materials Project"}, "values": {"net_doping_per_cm3": [1e+18, 1e+19, 1e+20, 1e+21], "seebeck_coefficient_microvolt_per_K": {"300 K": [-797, -598, -400, -204], "600 K": [-846, -648, -449, -250], "900 K": [-870, -672, -473, -274]}, "seebeck_coefficient_with_scattering_by_density_of_states_microvolt_per_K": {"300 K": [-758, -559, -362, -173], "600 K": [-833, -635, -436, -240], "900 K": [-868, -669, -471, -272]}, "seebeck_coefficient_by_axis_microvolt_per_K": {"a": {"300 K": [-804, -605, -407, -213], "600 K": [-854, -655, -457, -258], "900 K": [-877, -678, -480, -280]}, "c": {"300 K": [-786, -588, -389, -192], "600 K": [-832, -634, -435, -236], "900 K": [-858, -659, -461, -261]}}, "conductivity_over_relaxation_time_1e18_per_ohm_m_s": {"300 K": [0.0028, 0.028, 0.28, 2.6], "600 K": [0.0017, 0.017, 0.17, 1.6], "900 K": [0.0012, 0.012, 0.12, 1.1]}, "conductivity_over_relaxation_time_by_axis_1e18_per_ohm_m_s": {"a": {"300 K": [0.0025, 0.025, 0.25, 2.3], "600 K": [0.0016, 0.016, 0.16, 1.5], "900 K": [0.0012, 0.012, 0.12, 1.1]}, "c": {"300 K": [0.0034, 0.034, 0.34, 3.0], "600 K": [0.0019, 0.019, 0.18, 1.7], "900 K": [0.0012, 0.012, 0.12, 1.2]}}, "fermi_level_above_the_conduction_band_bottom_eV": {"300 K": [-0.19, -0.13, -0.07, -0.01], "600 K": [-0.43, -0.31, -0.19, -0.07], "900 K": [-0.68, -0.51, -0.33, -0.14]}, "conductivity_mass_in_electron_masses": {"300 K": [9.9, 9.9, 10, 11], "600 K": [17, 17, 17, 18], "900 K": [24, 24, 24, 25]}, "seebeck_mass_in_electron_masses": {"300 K": [10, 10, 10, 10], "600 K": [7.7, 7.7, 7.6, 7.3], "900 K": [6.2, 6.2, 6.1, 5.9]}, "highest_power_factor_over_relaxation_time_1e10_W_per_m_K2_s": {"300 K": 11, "600 K": 9.9, "900 K": 8.5}, "doping_at_that_power_factor_per_cm3": {"300 K": 1e+21, "600 K": 1e+21, "900 K": 1e+21}, "seebeck_coefficient_at_that_power_factor_microvolt_per_K": {"300 K": -204, "600 K": -250, "900 K": -274}, "gap_of_these_bands_eV": 5.33}, "ground_state": {"method": "r²SCAN+rVV10", "program": "dft", "energy_above_hull_meV_per_atom": 0, "magnetic_order": "none"}, "notes_on_the_results": {"notes": ["The electrons are so heavy that they may hop rather than move in bands, which the calculation assumes.", "HSE06's levels were calculated at every k-point. A rough fit to them, from r²SCAN's bands, served only to choose the first of those k-points.", "The bands have a gap of 5.33 eV, against a gap of 4.09 eV in r²SCAN with spin–orbit coupling. HSE06 places f bands only roughly, so these results would be unreliable if the narrow f bands of Th lay near a band edge, which this calculation doesn't tell.", "Within 0.3 eV of their bottom, the conduction bands have minima at a point near k = (0.6, 0.32, 0) (4 valleys), at the zone-boundary point k = (0.5, 0.5, 0) (2 valleys, 0.04 eV higher), at a point near k = (0.47, 0.26, 0.01) (2 valleys, 0.13 eV higher), at the zone-boundary point k = (0.5, 0.5, 0) (2 valleys, 0.15 eV higher) and further off at other points. Here k is in the reciprocal axes of the conventional cell. Valleys with a barrier of under 15 meV between them count as one. Where two bands cross, the interpolation can make the crossing look like a valley.", "The sums count the calculated bands' states within 1.2 eV of the band edges, with BoltzTraP2's limit on the Fermi function's argument (fd._FD_XMAX) set to 60. For the second set, our script finds the mean squared velocity at each energy in bins of 0.005 meV, on up to eight randomly shifted k-meshes. Some of the higher conduction bands in that range were left out, which can make the values at 900 K slightly off.", "BoltzTraP2 interpolated the bands from 92 k-points that symmetry leaves distinct, and misses further points near the edges by about 2 meV. As a check, the sums were repeated with those further points in the interpolation, with other random shifts. That changes the given tables of Seebeck coefficients and conductivities by 3% or less, with a coefficient's size taken as at least 86 μV/K and at most 500.", "The highest power factor is sought among the dopings of 10¹⁷ to 10²¹ per cm³ that give the coefficient the carriers' own sign, and leave the Fermi level within 0.5 eV of the gap. At 300, 600 and 900 K it is still rising at one of those limits."]}, "run_times": {"this_property": ["r²SCAN single point, 2 runs (10 atoms): 8 s (32 k-points) and 11 s (128 k-points) on 4 vCPUs (AMD EPYC).", "r²SCAN single point with band energies, 2 runs (10 atoms, 32 k-points): 10 s (bands at 13 k-points) and 11 s (bands at 50 k-points) on 4 vCPUs (AMD EPYC).", "r²SCAN+SOC single point with band energies, 4 runs (10 atoms, 32 k-points): from 7 s (bands at 27 k-points) to 24 s (bands at 24 k-points) on 16 vCPUs, summing to 52 s.", "r²SCAN+SOC single point with band energies (10 atoms, 32 k-points, bands at 5 k-points): 21 s on 4 vCPUs (Intel Xeon).", "Gaussian-process model of a hybrid's correction to the bands, 4 runs: 2 to 5 s each on 4 vCPUs (AMD EPYC), summing to 11 s.", "HSE06+SOC single point with band energies, 3 runs (10 atoms, 16 k-points, light settings): from 2.2 min to 3.8 min (both of those: bands at 20 k-points) on 16 vCPUs (Intel Xeon), summing to 8.4 min.", "HSE06+SOC single point with band energies, 2 runs (10 atoms, 16 k-points, light settings): 2.5 min (bands at 9 k-points) and 21 min (bands at 123 k-points) on 16 vCPUs (Intel Xeon).", "BoltzTraP2, band interpolation and Boltzmann transport, 2 runs (10 atoms, 19 bands): 24 s (132 irreducible k-points) and 34 s (92 irreducible k-points) on 4 vCPUs (AMD EPYC).", "BoltzTraP2, band interpolation and search for valleys (10 atoms, 19 bands, 92 irreducible k-points): 3 s on 4 vCPUs (AMD EPYC).", "Together these used 8.8 vCPU-hours."]}}